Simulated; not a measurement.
{"formula": "Pd9Al2Bi", "space_group": "P4/mmm", "property": "orbital make-up of the electronic states", "method": {"name": "r²SCAN, with Löwdin's projections of the states", "program": "our DFT code", "known_error": "In our tests on 61 crystals, our DFT code and VASP agreed within 0.05 eV on a centre and 1 point on a share nine times in ten, but another choice of orbitals often changes a share by 10 to 60% of itself, and typically moves a centre by 0.1 eV, or by 0.3 for an early metal's d and 0.7 for a metal's p."}, "notes": ["Our DFT code projects the states on free atoms' orbitals, made orthogonal by Löwdin's method, and our own script averages over energy, so counts and shares are approximate.", "A shell's centre is the mean energy of the middle 80% of its filled states, over all its element's atoms, and its marks are the means around their 10% and 90% points. Its count includes its share of the bonds, so a formally empty shell has one too.", "Energies are from the Fermi level, and states are counted down to −12 eV, or −17 for Al 3p, Bi 6s and Bi 6p. A shell may have gaps between its marks, so its centre is a mean and needn't be a level. Weight in a distant band can pull a mark far out, and the centre too.", "Densities of states are of both spins, and are converged to about 5%, except beside narrow peaks and in dips. Those at the Fermi level are averaged over about 0.1 eV, so beside a steep edge they take in its tail.", "The rest of the states lies in shells that aren't named, such as most elements' outer s, or in no orbital, as between the atoms. Most metals' empty p shells aren't projected on, so their neighbours' counts and shares take in part of that weight.", "These states are calculated without spin–orbit coupling, which would split Bi 6p."], "values": {"filled_shells": {"Pd 4d": {"electrons_per_atom": 9.3, "centre_eV": -2.77, "lower_mark_eV": -4.7, "upper_mark_eV": -0.9}, "Al 3p": {"electrons_per_atom": 1.9, "centre_eV": -3.89, "lower_mark_eV": -5.9, "upper_mark_eV": -1.4}, "Bi 6s": {"electrons_per_atom": 1.7, "centre_eV": -11.18, "lower_mark_eV": -12.7, "upper_mark_eV": -2.0}, "Bi 6p": {"electrons_per_atom": 2.9, "centre_eV": -4.6, "lower_mark_eV": -6.2, "upper_mark_eV": -1.4}}, "states_at_the_fermi_level_per_eV_per_atom": 0.62, "mean_states_per_eV_per_atom_in_ranges_from_the_fermi_level": {"−1.5 to 0 eV": 1.13, "−0.3 to 0 eV": 0.81, "0 to 0.3 eV": 0.31, "0 to 1.5 eV": 0.32}, "shares_at_the_fermi_level_percent": {"Pd 4d": 78, "Al 3p": 4, "Bi 6p": 4, "the rest": 14}, "states_at_the_fermi_level_per_eV_per_atom_of_its_element": {"Pd 4d": 0.64, "Al 3p": 0.16, "Bi 6s": 0.02, "Bi 6p": 0.27}}, "structure": {"cell": {"a": 3.967, "c": 11.742}, "sites": [["Pd", "1a", 0, 0, 0], ["Pd", "2e", 0, 0.5, 0.5], ["Pd", "2g", 0, 0, 0.3397], ["Pd", "4i", 0, 0.5, 0.1821], ["Al", "2h", 0.5, 0.5, 0.3437], ["Bi", "1c", 0.5, 0.5, 0]], "relaxed_in": "r²SCAN", "starting_structure": "a calculated one from the Alexandria database"}, "ground_state": {"method": "r²SCAN", "program": "our DFT code", "energy_above_hull_meV_per_atom": 26, "magnetic_order": "none"}, "notes_on_the_results": {"notes": ["Within 1.5 eV of the Fermi level the density of states, per eV and atom and averaged over about 0.1 eV, is highest (1.94) at the lower end of that range. Within 1.5 eV of the Fermi level it is lowest (0.15) at +0.35 eV."]}, "run_times": {"this_property": ["Our DFT code, r²SCAN single point with density of states (12 atoms, 243 k-points, 1,734-point k-mesh for the density of states): 22 s on 16 vCPUs (AMD EPYC)."]}}